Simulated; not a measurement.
{"formula": "EuYbSi4N7", "space_group": "P6_3mc", "property": "dielectric response", "method": {"name": "PBEsol+U (U = 8.8 eV on Eu and 5.4 eV on Yb) perturbation theory, at 0 K, in its magnetic order and averaged over that order's domains", "program": "our DFT code", "known_error": "In our tests of PBEsol on magnetic insulators, nearly all with a U, the electronic permittivity was typically 17% above the measured one (17 crystals, whose mean errors ran from 5 to 40%), and the static one typically 15% off, mostly too high, and at worst by about 43% (19, many measured at room temperature)."}, "notes": ["HSE06, or a U, can also open a gap in a crystal that is really a metal, and an insulator's response then doesn't apply to it.", "The indices and the reflectance, at normal incidence, hold well below the gap and above the vibrations, and the polarisability is by Clausius and Mossotti's relation. A single permittivity is a mean over directions, and the single index and the reflectance follow from the mean electronic permittivity. The principal indices are listed lowest first, and the birefringence is their spread.", "Tensors have x along a and y in the plane of a and b, and a Born tensor is that of the atom at its site's listed position, with a row for each direction of the field. An element's sites are numbered in the structure's order.", "The listed frequencies are harmonic, at Γ and transverse, with each degenerate set given once, and a negative one is imaginary. Stability away from Γ wasn't calculated.", "The values leave out spin–orbit coupling.", "The remaining notes are on the crystal's structure and ground state.", "r²SCAN can make the volume of a compound of divalent Eu 5% too small. r²SCAN binds trivalent Yb too weakly, by about 0.6 eV for each Yb atom beyond its usual error, and divalent YbCl₂ by 0.4, in our tests against measurement. It also puts Yb's filled 4f levels too high, which narrows the gap of a compound of divalent Yb or closes it.", "r²SCAN can give a metal moments that are too large, or that the real one lacks, and can choose the wrong order."], "caution": "Some of these results are doubtful; see the notes after them.", "values": {"static_permittivity": null, "electronic_permittivity": 5.52, "ionic_permittivity": null, "refractive_index": 2.35, "principal_refractive_indices": [2.347, 2.347, 2.352], "birefringence": 0.004, "reflectance_below_the_gap": 0.162, "electronic_polarisability_Å3_per_formula_unit": 21.6, "static_permittivity_tensor": null, "electronic_permittivity_tensor": [[5.51, 0, 0], [0, 5.51, 0], [0, 0, 5.53]], "born_charges_e": [{"site": "Eu", "mean": 2.7, "tensor": [[2.7, 0, 0], [0, 2.7, 0], [0, 0, 2.69]]}, {"site": "Yb", "mean": 3.94, "tensor": [[3.87, 0, 0], [0, 3.87, 0], [0, 0, 4.1]]}, {"site": "Si1", "mean": 3.3, "tensor": [[3.25, 0, 0], [0, 3.25, 0], [0, 0, 3.41]]}, {"site": "Si2", "mean": 3.19, "tensor": [[3.28, -0.05, 0.21], [-0.05, 3.22, -0.12], [0.3, -0.17, 3.08]]}, {"site": "N1", "mean": -2.63, "tensor": [[-2.5, 0, 0], [0, -2.5, 0], [0, 0, -2.89]]}, {"site": "N2", "mean": -2.84, "tensor": [[-2.96, 0.43, -0.12], [0.43, -2.46, 0.07], [0, 0, -3.1]]}, {"site": "N3", "mean": -2.79, "tensor": [[-2.93, -0.09, -0.41], [-0.09, -3.03, 0.24], [-0.35, 0.2, -2.41]]}], "infrared_active_frequencies_cm-1": [77, 85, 163, 190, 193, 329, 376, 415, 426, 494, 559, 577, 590, 675, 739, 785, 796, 803, 902, 944, 969], "permittivity_that_each_adds": null, "other_optical_frequencies_cm-1": [-83, 55, 62, 82, 104, 154, 158, 237, 271, 290, 316, 317, 368, 408, 444, 497, 504, 554, 633, 702, 751, 791, 801, 862, 863, 874, 889, 942, 1029], "highest_polar_longitudinal_frequency_cm-1": 1038}, "structure": {"cell": {"a": 5.978, "c": 9.774}, "sites": [["Eu", "2b", "1/3", "2/3", 0], ["Yb", "2b", "1/3", "2/3", 0.3654], ["Si", "2a", 0, 0, 0.44], ["Si", "6c", 0.1735, 0.8265, 0.6742], ["N", "2a", 0, 0, 0.2497], ["N", "6c", 0.1534, 0.8466, 0.5008], ["N", "6c", 0.4897, 0.5103, 0.7257]], "relaxed_in": "r²SCAN", "starting_structure": "a measured one from the Crystallography Open Database"}, "ground_state": {"method": "r²SCAN", "program": "our DFT code", "energy_above_hull_meV_per_atom": 0, "magnetic_order": "antiferromagnetic", "kind_of_order_is_decided_in_this_method": false}, "notes_on_the_results": {"notes": ["In r²SCAN the gap is under 0.3 eV, so the crystal was relaxed again in PBEsol+U, with a U of 8.8 eV on Eu and 5.4 eV on Yb. These results are for that crystal, and the structure that is given is the one from which it began. The new cell is 0.6% smaller, and its gap on the k-mesh is 0.92 eV.", "The least direct gap is only 0.94 eV in PBEsol+U, whose gaps are usually too narrow, so the electronic permittivity and the figures that grow with it may be too large. In our tests r²SCAN's ε∞ was 7% above measurement in GaAs, but 29% in Cu₂O, whose band edge has d states.", "The static permittivity is too unsure to count as a result. A vibration at Γ is imaginary, at 83i cm⁻¹, so in PBEsol+U the crystal would distort, unless zero-point motion or heat holds it. The ions' response holds only at a minimum. Moving the atoms along the vibration at 83i cm⁻¹ would lower the space group to P31c. As calculated, the static permittivity would be 18.9 in the plane of a and b and 16.8 along c, with a mean of 18.2.", "The lowest optical vibration's kinetic energy is 86% N and 14% Si, and the highest one's 76% N and 24% Si.", "By site, the lowest vibration's kinetic energy is 78% N2 and 14% Si2.", "The crystal has no gap in r²SCAN, and a separate run found one of 2.32 eV in HSE06. With divalent europium this gap depends on the code: VASP's is usually about 0.3 eV narrower than our DFT code's.", "With so narrow a gap the electronic permittivity can be far off.", "The remaining notes are on the crystal's structure and ground state.", "The magnetic order is undecided, since the lowest states are too close to rank with confidence.", "Its orbitals stay ordered only under a strain of 1.5%, more than they cause, so that was kept, and its energy is a little above its minimum.", "A distortion to a lower symmetry shifts atoms by up to 0.01 Å, which is averaged out in the structure that is given.", "The ground state's Fermi level lies about 0.1 eV below a gap of about 1.8 eV, with 2 holes between them for every 26 atoms. r²SCAN puts europium's filled 4f states too high, which often closes a gap. In that functional the crystal's electrons nearly fill whole bands, so the real one may well be a semiconductor.", "A further run with spin–orbit coupling ended with markedly other moments than the ground state's, which may or may not be the coupling's doing."]}, "run_times": {"this_property": ["Our DFT code, PBEsol+U single point, 2 runs (26 atoms, 36 k-points, spin-polarised): 43 s to 2.1 min each on 4 vCPUs (AMD EPYC).", "Our DFT code, PBEsol+U single point (26 atoms, 128 k-points, spin-polarised): 60 s on 16 vCPUs (AMD EPYC).", "Our DFT code, PBEsol+U search for the lowest filling of the orbitals (26 atoms, 9 k-points, spin-polarised, light settings): 2.2 min on 4 vCPUs (AMD EPYC).", "Our DFT code, PBEsol+U relaxation, 2 runs (26 atoms, spin-polarised): 2.2 min (144 k-points, 2 steps) and 4.1 min (60 k-points, 10 steps) on 16 vCPUs (AMD EPYC).", "Our DFT code, PBEsol+U single point with band energies, 2 runs (26 atoms, 144 k-points, spin-polarised): 55 s (bands at 44 k-points) and 92 s (bands at 125 k-points) on 16 vCPUs (AMD EPYC).", "Our DFT code, PBEsol+U DFPT Γ-point phonons, permittivity and Born charges with their ground state (26 atoms, 96 k-points, 384-point k-mesh for the field's response in a reduced basis, spin-polarised): 2.3 h on 32 vCPUs (Intel Xeon).", "Together these used 78 vCPU-hours."]}}